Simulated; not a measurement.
{"formula": "Be2SeS", "space_group": "P-4m2", "property": "phonon spectrum", "method": {"name": "harmonic phonons by finite displacements in r²SCAN", "program": "The DFT code for the forces and phonopy 4.13 for the interpolation, with our own scripts for the force constants and sums", "known_error": "In our tests of r²SCAN on insulators without moments, the highest optical frequency at Γ, without any longitudinal shift, was typically 1.3% from the measured one (91 crystals) and the entropy at 298 K 1.2% (62), with nine in ten within about 6 and 4%, but one soft polar mode was 30% too low."}, "notes": ["The force constants are from frozen waves at 15 distinct wavevectors, on a superlattice that is at least 17 Å across.", "The LO–TO splitting is from Born charges and ε∞ found by perturbation theory with r²SCAN.", "The sums over the modes are given whether or not the crystal survives to each temperature, and leave out anharmonicity and thermal expansion.", "An instability between the calculated wavevectors could be missed, as could a weak one to a uniform strain.", "The Debye temperature is that of a Debye spectrum with the same mean frequency, and can lie far from the usual one, which rests on the sound waves.", "The dispersion's lines are in the reciprocal axes of the conventional cell, and run from Γ up to the wave that doubles the primitive cell. A point with * is interpolated, which is least sure for the lowest branches, and can make a real mode imaginary. At ζ = 0 the longitudinal modes have their shift for that direction.", "The remaining notes are on the crystal's structure and ground state.", "The gap in r²SCAN is typically 20 to 30% too narrow, by our tests."], "caution": "The crystal's structure or ground state is in some doubt; see the notes after the results.", "values": {"has_imaginary_modes": false, "highest_frequency_cm-1": 647, "optical_frequencies_at_gamma_cm-1": [194, 194, 299, 470, 470, 528, 528, 530, 635], "frequencies_at_zone_boundary_cm-1": {"R": [108, 116, 137, 162, 287, 324, 501, 506, 510, 514, 585, 595], "Z": [115, 115, 168, 171, 171, 251, 481, 481, 506, 506, 614, 639], "X": [119, 168, 182, 198, 256, 301, 490, 504, 506, 507, 563, 578], "M": [152, 172, 172, 232, 318, 318, 461, 472, 472, 482, 624, 647], "A": [175, 194, 194, 272, 305, 305, 476, 476, 491, 523, 542, 562]}, "dispersion_cm-1": {"(ζ, 0, 0)": {"ζ = 0": [0, 0, 0, 194, 194, 299, 470, 471, 528, 530, 621, 635], "ζ = 1/8*": [43, 56, 81, 193, 214, 294, 472, 476, 526, 527, 614, 621], "ζ = 1/4": [80, 108, 148, 190, 255, 282, 477, 486, 514, 519, 583, 611], "ζ = 3/8*": [107, 149, 185, 187, 263, 292, 485, 499, 503, 511, 560, 599], "ζ = 1/2": [119, 168, 182, 198, 256, 301, 490, 504, 506, 507, 563, 578]}, "(ζ, ζ, 0)": {"ζ = 0": [0, 0, 0, 194, 194, 299, 470, 471, 528, 530, 621, 635], "ζ = 1/8*": [72, 78, 104, 211, 215, 289, 471, 482, 520, 524, 601, 619], "ζ = 1/4": [131, 132, 172, 243, 259, 275, 472, 497, 498, 507, 553, 628], "ζ = 3/8*": [152, 163, 181, 236, 302, 302, 468, 477, 482, 484, 598, 635], "ζ = 1/2": [152, 172, 172, 232, 318, 318, 461, 472, 472, 482, 624, 647]}, "(0, 0, ζ)": {"ζ = 0": [0, 0, 0, 194, 194, 299, 470, 470, 528, 528, 624, 635], "ζ = 1/8*": [40, 40, 53, 192, 192, 295, 471, 471, 527, 527, 621, 632], "ζ = 1/4*": [75, 75, 105, 186, 186, 281, 474, 474, 521, 521, 615, 631], "ζ = 3/8*": [103, 103, 148, 177, 177, 262, 478, 478, 512, 512, 613, 636], "ζ = 1/2": [115, 115, 168, 171, 171, 251, 481, 481, 506, 506, 614, 639]}}, "density_of_states": {"bin_width_cm-1": 40, "percent_of_modes": [0, 1, 5, 11, 11, 4, 9, 8, 0, 0, 0, 6, 26, 2, 10, 5, 0]}, "mean_frequency_cm-1": 363, "mean_frequency_by_element_cm-1": {"Be": 493, "Se": 179, "S": 287}, "debye_temperature_of_the_mean_frequency_K": 697, "widest_gap_cm-1": 137, "branch_groups": [{"branches": 6, "range_cm-1": [0, 324], "kinetic_energy_percent": {"Se": 47, "S": 42, "Be": 11}}, {"branches": 4, "range_cm-1": [461, 530], "kinetic_energy_percent": {"Be": 86, "S": 10}}, {"branches": 2, "range_cm-1": [542, 647], "kinetic_energy_percent": {"Be": 95}}], "zero_point_energy_meV_per_atom": 67.5, "vibrational_free_energy_meV_per_atom": {"50 K": 67, "100 K": 66, "200 K": 58, "298 K": 43, "600 K": -39, "1000 K": -203}, "vibrational_entropy_J_per_K_mol_atoms": {"50 K": 0.8, "100 K": 3.9, "200 K": 11.4, "298 K": 18.1, "600 K": 33.1, "1000 K": 45.2}, "isochoric_heat_capacity_J_per_K_mol_atoms": {"50 K": 2.3, "100 K": 7.1, "200 K": 14.7, "298 K": 18.9, "600 K": 23.1, "1000 K": 24.3}, "isochoric_specific_heat_at_298_K_J_per_g_K": 0.587, "mean_on_site_force_constant_N_per_m": {"Be": 136, "Se": 190, "S": 179}, "rms_displacement_along_one_axis_at_298_K_Å": {"Be": 0.087, "Se": 0.071, "S": 0.073}, "rms_displacement_along_one_axis_at_0_K_Å": {"Be": 0.066, "Se": 0.038, "S": 0.047}, "rms_displacement_by_axis_at_298_K_Å": {"Be": {"c": 0.088, "perpendicular to c": 0.087}, "Se": {"c": 0.072, "perpendicular to c": 0.071}, "S": {"c": 0.073, "perpendicular to c": 0.073}}}, "structure": {"cell": {"a": 3.547, "c": 5.013}, "sites": [["Be", "2g", 0, 0.5, 0.2634], ["Se", "1a", 0, 0, 0], ["S", "1c", 0.5, 0.5, 0.5]], "relaxed_in": "r²SCAN", "starting_structure": "a calculated one, made by putting other elements into a structure from the Materials Project or the Crystallography Open Database and relaxing it with the learned potential PET-OMat"}, "ground_state": {"method": "r²SCAN", "program": "dft", "energy_above_hull_meV_per_atom": 16, "magnetic_order": "none"}, "notes_on_the_results": {"notes": ["The optical frequencies at Γ are without the shift of the longitudinal modes, which takes none above the highest.", "The zone's boundary is listed only where a wave doubles the cell. The softest mode there has 92% of its kinetic energy on Se, and moves the atoms mostly perpendicular to c. Se moves furthest.", "The remaining notes are on the crystal's structure and ground state.", "Another structure of this formula, one from Alexandria in space group I-42d, lies 6 meV per atom below the crystal."]}, "run_times": {"this_property": ["r²SCAN single point, 42 runs: from 8 s (4 atoms, 256 k-points) to 26 s (16 atoms, 64 k-points) on 4 vCPUs (AMD EPYC), summing to 12 min.", "r²SCAN single point, 25 runs (32 atoms, 32 k-points): 11 to 21 s each on 16 vCPUs (AMD EPYC), summing to 6.7 min.", "r²SCAN DFPT permittivity and Born charges with their ground state (4 atoms, 150 k-points, further k-points of its own for the field's response): 16 s on 4 vCPUs (AMD EPYC).", "phonopy, phonon spectrum and thermal properties from given force constants (4 atoms): 2 s on 4 vCPUs (AMD EPYC).", "phonopy, phonon density of states from given force constants (4 atoms): 1 s on 4 vCPUs (AMD EPYC).", "phonopy, phonon dispersion from given force constants (4 atoms): 1 s on 4 vCPUs (AMD EPYC).", "Together these used 2.6 vCPU-hours."]}}